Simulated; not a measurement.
{"title": "GeH₃C₄H₉(g) → GeH₂C₄H₉* + H*, at an adatom and the nearest rest atom (bare Ge and bare Ge) on Ge(111)-2×2 with adatoms", "sort": "dissociative adsorption", "process": "epitaxy on Ge from the vapour, or its doping, pretreatment or contamination", "equation": "GeH₃C₄H₉(g) → GeH₂C₄H₉* + H*", "surface": "Ge(111)-2×2 with adatoms: one adatom over a second-layer atom (the T4 site) and one rest atom in each 2×2 unit, as a model of the clean face's larger reconstruction. It is clean. The site is an adatom and the nearest rest atom (Ge and Ge), which are bare. In the equation, * marks a group on the surface.", "molecules": ["isobutylgermane"], "series": [{"series": "dissociative adsorption, as the reaction changes (crystal: Ge; face: (111)-2×2 with adatoms; cover of the other sites: none; at an adatom and the nearest rest atom (bare Ge and bare Ge))", "what_changes": "the reaction", "here": "GeH₃C₄H₉(g) → GeH₂C₄H₉* + H*"}, {"series": "dissociative adsorption, as the crystal changes (reaction: GeH₃C₄H₉(g) → GeH₂C₄H₉* + H*; face: (111)-2×2 with adatoms; cover of the other sites: none; site: an adatom and the nearest rest atom)", "what_changes": "the crystal", "here": "Ge, at an adatom and the nearest rest atom (bare Ge and bare Ge)"}, {"series": "dissociative adsorption, as the face changes (reaction: GeH₃C₄H₉(g) → GeH₂C₄H₉* + H*; crystal: Ge; cover of the other sites: none)", "what_changes": "the face", "here": "(111)-2×2 with adatoms, at an adatom and the nearest rest atom (bare Ge and bare Ge)"}], "method": {"slab": "The slab has 8 atomic layers, and was built at the bulk's r²SCAN+rVV10 lattice constants. Its lowest two layers are held, as is the underside's ending of H. The top's reconstruction and cover were chosen, and weren't tested against others. For this record DFT relaxed all but the 36 held atoms of the slab's 111 (Ge₉₉H₁₂), in a periodic cell of 13.86 by 13.86 Å at 60° (1.66 nm²) that is 32.5 Å high.", "dft": "Plane-wave PAW DFT in our DFT code, with a cutoff of 510 eV (around which the plane waves fade out), a 2×2 mesh of k-points shifted from Γ by 0.5 and 0.5 of a step, Gaussian smearing of 0.02 eV and a dipole correction. Each gas is one molecule in a box, at the same cutoff. Structures were converged on r²SCAN+rVV10's own forces, to 0.03 eV/Å unless a doubt says otherwise, by our optimiser, in which a learned potential only chooses the next point. Each energy is then a single point with a search for lower electronic states, magnetic ones included. The values in HSE06-D3(BJ), rev-vdW-DF2 and RPBE are such single points on r²SCAN+rVV10's structures, and not those methods' own minima or saddles. RPBE has no dispersion term, so can put a state that dispersion binds, as it does a large adsorbed molecule, far too high.", "search": "Paths were searched with the potential PET-MAD (PET-MAD-S 1.6, learned from r²SCAN without spin), with D3(BJ) added. From 4 choices of reacting atoms it relaxed 112 poses with the bonds half made, tried to climb from 16 of them to saddles, and drove the bonds from 10 other starts, and found 22 paths, repeats included. The choices were of these sorts: GeH₂C₄H₉ goes to the Ge adatom and H to the Ge rest atom; GeH₂C₄H₉ goes to the Ge rest atom and H to the Ge adatom. 6 of the lowest paths were then tried in DFT. The record gives one that runs downhill from the gas if there is one, and otherwise the lowest, preferring those without side reactions. Each saddle has a negative curvature in DFT, and was followed down on both sides. A lower path, or another reaction altogether, may exist. Any barrier between the gas and the path's start wasn't searched for in DFT.", "zero_point_terms": "They are harmonic, from the vibrations of 18 atoms at and around the reacting bonds, with all the others held. Each is for r²SCAN+rVV10's own states, and needn't suit a method whose value is between others. None is given for a value whose free molecule isn't wholly among those atoms.", "warnings": "The optimiser's points go through the program's interface for dynamics, which can warn of a trajectory's energy whenever the search jumps to an unrelated structure. A real change of electronic state at a given structure shows against its single point, and is then listed as a doubt."}, "known_errors": ["This sort of step missed our check against measurements. Against 3 measured activation energies of hydrides' and HCl's sticking on Si(001) and Ge(001), with zero-point terms added and the lowest of our mechanisms for each, r²SCAN+rVV10 was off by 0.33 eV on average (98% of their mean size), and too low in each. On the same structures the error was 0.26 eV (77%) in HSE06-D3(BJ), 0.21 eV (62%) in rev-vdW-DF2, 0.19 eV (57%) in RPBE. An apparent activation energy of sticking is only a rough measure of the saddle's energy from the gas.", "In 94 random steps of this kind, a second search with two to four times the tries found a path more than 0.1 eV lower, or one with no barrier, in 6, where barriers averaged 1.0 eV. Six slower ones hadn't ended, and neither search can find a mechanism that wasn't among its routes.", "On our structures, mostly of non-metals, VASP's single points repeated 133 of r²SCAN+rVV10's barriers to 0.008 eV on average (1% of their mean size), and 159 reaction energies to 0.012 eV (1%). A finer k-mesh moved such values by under 0.01 eV on average (under 1%), and by 0.17 eV at most.", "Energies are electronic ones, extrapolated to no smearing, with no zero-point, thermal or entropy terms and no spin–orbit coupling. They hold for this slab and coverage, and the slab's size wasn't varied for this case."], "reacting_bonds": {"site_and_mechanism": "GeH₂C₄H₉ goes to the Ge adatom and H to the Ge rest atom", "bonds_to_form": ["Ge112–Ge110", "H126–Ge3"], "bonds_to_break": ["Ge112–H126"], "bonds_free_to_break_or_stay": ["Ge110–Ge4"]}, "outcome": "One saddle was found on the path.", "values": [{"quantity": "barrier", "definition": "The energy of the saddle less that of the path's start.", "eV": {"r²SCAN+rVV10": 0.97, "HSE06-D3(BJ)": 1.06, "rev-vdW-DF2": 0.96, "RPBE": 1.15}, "agreement": "The slab's 3 methods with dispersion span 0.10 eV, or 10% of r²SCAN+rVV10's value.", "zero_point_term_to_add_eV": {"r²SCAN+rVV10": -0.11}}, {"quantity": "saddle's energy from the gas", "definition": "The energy of the saddle less that of the reactants apart. It's negative where the saddle lies below the gas's level.", "eV": {"r²SCAN+rVV10": 0.47, "HSE06-D3(BJ)": 0.39, "rev-vdW-DF2": 0.5, "RPBE": 1.48}, "agreement": "The slab's 3 methods with dispersion agree on the sign, and span 0.11 eV, or 23% of r²SCAN+rVV10's value. RPBE, without dispersion, has the same sign as r²SCAN+rVV10."}, {"quantity": "reverse barrier", "definition": "The energy of the saddle less that of the path's end.", "eV": {"r²SCAN+rVV10": 1.74, "HSE06-D3(BJ)": 1.89, "rev-vdW-DF2": 1.44, "RPBE": 1.8}, "agreement": "The slab's 3 methods with dispersion span 0.45 eV, or 26% of r²SCAN+rVV10's value.", "zero_point_term_to_add_eV": {"r²SCAN+rVV10": -0.12}}, {"quantity": "largest rise", "definition": "Each method's own largest rise from one state to a later one, between the reactants and the products, among the states that it calculated. In r²SCAN+rVV10 it's from the path's start to the saddle.", "eV": {"r²SCAN+rVV10": 0.97, "HSE06-D3(BJ)": 1.06, "rev-vdW-DF2": 0.96, "RPBE": 1.48}, "agreement": "The slab's 3 methods with dispersion span 0.10 eV, or 10% of r²SCAN+rVV10's value.", "zero_point_term_to_add_eV": {"r²SCAN+rVV10": -0.11}}, {"quantity": "adsorption energy", "definition": "The energy of the path's start less that of the reactants apart. It's negative where the gas binds, before it reacts. Only places near the reacting sites were searched.", "eV": {"r²SCAN+rVV10": -0.49, "HSE06-D3(BJ)": -0.66, "rev-vdW-DF2": -0.47, "RPBE": 0.33}, "agreement": "The slab's 3 methods with dispersion agree on the sign, and span 0.19 eV, or 39% of r²SCAN+rVV10's value. RPBE, without dispersion, has the opposite sign to r²SCAN+rVV10."}, {"quantity": "reaction energy", "definition": "The energy of the path's end less that of the reactants apart. It's negative where the step releases energy. The product is the minimum in which this path ends, and may not be the lowest.", "eV": {"r²SCAN+rVV10": -1.27, "HSE06-D3(BJ)": -1.49, "rev-vdW-DF2": -0.94, "RPBE": -0.32}, "agreement": "The slab's 3 methods with dispersion agree on the sign, and span 0.55 eV, or 43% of r²SCAN+rVV10's value. RPBE, without dispersion, has the same sign as r²SCAN+rVV10."}], "rate_constants": {"about": "log₁₀ of rates in s⁻¹ over one saddle at one site, by harmonic transition-state theory. Each takes its method's energies, and r²SCAN+rVV10's quantum vibrations of the atoms that the zero-point terms cover, with those under 50 cm⁻¹ raised to that. The spread is that of the methods with dispersion. It isn't the whole error, since tunnelling, other paths, anharmonic motion and the other atoms' entropy are left out. None is given where a barrier is too low for the theory, or from a molecule that the method binds by under 3kT. They haven't been checked against measurements, and aren't rates of growth or etching.", "tables": [{"of": "From the path's start over the saddle. The molecule can desorb instead, so this doesn't rank gases by how readily they react.", "rates": [{"celsius": 300, "log10_per_second": {"r²SCAN+rVV10": 4.5, "HSE06-D3(BJ)": 3.7, "rev-vdW-DF2": 4.5, "RPBE": null}, "spread_in_decades": 0.8}, {"celsius": 400, "log10_per_second": {"r²SCAN+rVV10": 5.7, "HSE06-D3(BJ)": 5.0, "rev-vdW-DF2": 5.7, "RPBE": null}, "spread_in_decades": 0.7}, {"celsius": 500, "log10_per_second": {"r²SCAN+rVV10": 6.5, "HSE06-D3(BJ)": 5.9, "rev-vdW-DF2": 6.5, "RPBE": null}, "spread_in_decades": 0.6}]}, {"of": "Backwards from the path's end over the saddle.", "rates": [{"celsius": 300, "log10_per_second": {"r²SCAN+rVV10": -0.8, "HSE06-D3(BJ)": -2.1, "rev-vdW-DF2": 1.9, "RPBE": -1.3}, "spread_in_decades": 4.0}, {"celsius": 400, "log10_per_second": {"r²SCAN+rVV10": 1.4, "HSE06-D3(BJ)": 0.3, "rev-vdW-DF2": 3.6, "RPBE": 0.9}, "spread_in_decades": 3.3}, {"celsius": 500, "log10_per_second": {"r²SCAN+rVV10": 3.0, "HSE06-D3(BJ)": 2.1, "rev-vdW-DF2": 5.0, "RPBE": 2.6}, "spread_in_decades": 2.9}]}]}, "notes": ["HSE06-D3(BJ)'s values are less sure, since the program warned of the saddle (dispersion reference change)."], "states": {"about": "All of these are r²SCAN+rVV10's, unless a key names another method. An atom's number is its place in the cell, and a bonded neighbour is any atom within about 1.3 times the sum of the covalent radii, which at a saddle can be a mere contact. Energies count from the surface before the step, with any arriving gas far away. An imaginary wavenumber is from DFT's curvature along a direction that the optimiser's model gave, so its size is a lower limit. Stiff vibrations are the harmonic ones above 1300 cm⁻¹, of the atoms around the reacting bonds alone. Bader's charges are left out where their basins were doubtful, and on a slab with covalent bonds between like atoms, where their signs can mislead. Löwdin's are on another scale, and are too positive by the electrons that their orbitals miss, as their mean shows. A slab's gap and edges are those of the whole thin slab at its k-points, surface states and underside included, so they aren't the material's own. Those points omit Γ, so they can overstate even the slab's gap, and serve only to compare states. Where a molecule has no bound empty level, its LUMO is a state of its box. The dipole is the whole cell's, and is positive where its positive end is on top.", "in_order": [{"state": "the surface before the step", "is": "a minimum", "lengths_Å": {"Ge110–Ge4": 2.63}, "bonded_neighbours_Å": {"Ge3": "Ge14 2.48, Ge17 2.48, Ge15 2.48", "Ge4": "Ge16 2.49, Ge13 2.50, Ge18 2.50, Ge110 2.63", "Ge110": "Ge16 2.59, Ge2 2.62, Ge4 2.63, Ge6 2.63"}, "loewdin_charges_e": {"Ge3": -0.09, "Ge4": 0.03, "Ge110": 0.11, "mean of all atoms": 0.03}, "gap_eV": {"r²SCAN+rVV10": 0.6, "HSE06-D3(BJ)": 0.87}, "band_edges_from_the_vacuum_eV": {"r²SCAN+rVV10": {"highest_filled": -4.81, "lowest_empty": -4.21}, "HSE06-D3(BJ)": {"highest_filled": -4.88, "lowest_empty": -4.0}}, "dipole_e_Å": -0.27}, {"state": "the arriving gas", "is": "a molecule of GeC₄H₁₂", "lengths_Å": {"Ge112–H126": 1.53}, "stiff_vibrations_per_cm": [1446, 2127, 2136, 2138, 3015, 3064], "bonded_neighbours_Å": {"Ge112": "H128 1.53, H126 1.53, H127 1.53, C113 1.96", "H126": "Ge112 1.53"}, "loewdin_charges_e": {"Ge112": 0.52, "H126": -0.05, "mean of all atoms": 0.03}, "homo_lumo_gap_eV": {"r²SCAN+rVV10": 7.05, "HSE06-D3(BJ)": 7.29}}, {"state": "the path's start", "is": "a minimum", "energy_eV": -0.49, "lengths_Å": {"Ge112–Ge110": 4.0, "H126–Ge3": 3.11, "Ge112–H126": 1.53, "Ge110–Ge4": 2.63}, "stiff_vibrations_per_cm": [1440, 2113, 2121, 2133, 3010, 3055], "bonded_neighbours_Å": {"Ge3": "Ge15 2.48, Ge14 2.48, Ge17 2.48", "Ge4": "Ge13 2.50, Ge16 2.50, Ge18 2.50, Ge110 2.63", "Ge110": "Ge16 2.59, Ge6 2.63, Ge4 2.63, Ge2 2.63", "Ge112": "H128 1.53, H126 1.53, H127 1.53, C113 1.96", "H126": "Ge112 1.53"}, "loewdin_charges_e": {"Ge3": -0.1, "Ge4": 0.03, "Ge110": 0.11, "Ge112": 0.51, "H126": -0.07, "mean of all atoms": 0.03}, "gap_eV": {"r²SCAN+rVV10": 0.59, "HSE06-D3(BJ)": 0.86}, "dipole_e_Å": -0.22}, {"state": "the saddle", "is": "a saddle", "energy_eV": 0.47, "lengths_Å": {"Ge112–Ge110": 2.84, "H126–Ge3": 1.82, "Ge112–H126": 1.81, "Ge110–Ge4": 3.03}, "angles_deg": {"H126–Ge112–Ge110": 76, "Ge4–Ge110–Ge112": 165, "Ge112–H126–Ge3": 167}, "imaginary_wavenumber_per_cm": 642, "stiff_vibrations_per_cm": [1437, 1942, 2052, 3000, 3047], "bonded_neighbours_Å": {"Ge3": "H126 1.82, Ge17 2.44, Ge14 2.44, Ge15 2.49", "Ge4": "Ge16 2.45, Ge13 2.51, Ge18 2.51, Ge110 3.03", "Ge110": "Ge6 2.57, Ge2 2.58, Ge16 2.75, Ge112 2.84, Ge4 3.03", "Ge112": "H128 1.54, H127 1.56, H126 1.81, C113 1.98, Ge110 2.84", "H126": "Ge112 1.81, Ge3 1.82"}, "loewdin_charges_e": {"Ge3": -0.02, "Ge4": 0.0, "Ge110": 0.1, "Ge112": 0.35, "H126": -0.01, "mean of all atoms": 0.03}, "gap_eV": {"r²SCAN+rVV10": 0.4, "HSE06-D3(BJ)": 0.57}, "dipole_e_Å": -0.26}, {"state": "the path's end", "is": "a minimum", "energy_eV": -1.27, "lengths_Å": {"Ge112–Ge110": 2.45, "H126–Ge3": 1.54, "Ge112–H126": 5.0, "Ge110–Ge4": 2.6}, "stiff_vibrations_per_cm": [1437, 2036, 2099, 2113, 3006, 3051], "bonded_neighbours_Å": {"Ge3": "H126 1.54, Ge15 2.43, Ge14 2.43, Ge17 2.43", "Ge4": "Ge16 2.47, Ge18 2.52, Ge13 2.52, Ge110 2.60", "Ge110": "Ge112 2.45, Ge6 2.59, Ge4 2.60, Ge2 2.61, Ge16 2.92", "Ge112": "H127 1.53, H128 1.53, C113 1.97, Ge110 2.45", "H126": "Ge3 1.54"}, "loewdin_charges_e": {"Ge3": 0.09, "Ge4": 0.01, "Ge110": 0.05, "Ge112": 0.43, "H126": -0.03, "mean of all atoms": 0.03}, "gap_eV": {"r²SCAN+rVV10": 0.51, "HSE06-D3(BJ)": 0.78}, "dipole_e_Å": -0.03}]}, "structures": {"about": "Positions in Å of the reacting groups and the atoms that hold them, with the vacuum along +z. The slab is periodic in its plane, so two bonded atoms may be printed a cell apart. The minima and saddles are r²SCAN+rVV10's.", "the path's start": "Ge2 9.29 0.11 18.03; Ge3 5.75 2.00 18.76; Ge4 12.60 2.00 18.01; Ge6 9.29 3.91 18.03; Ge13 13.77 -0.14 17.50; Ge14 6.84 0.15 17.51; Ge15 3.62 2.01 17.49; Ge16 10.38 2.02 16.86; Ge17 6.84 3.86 17.51; Ge18 13.77 4.15 17.50; Ge110 10.40 2.01 19.45; Ge112 7.85 2.98 22.37; C113 7.18 4.81 22.30; C114 7.89 5.77 21.33; C115 7.27 7.16 21.43; H116 7.73 7.85 20.72; H117 6.20 7.13 21.24; H118 7.42 7.57 22.44; C119 9.40 5.83 21.57; H120 9.86 6.57 20.91; H121 9.61 6.12 22.60; H122 9.88 4.87 21.39; H123 7.73 5.40 20.31; H124 6.12 4.75 22.05; H125 7.25 5.21 23.32; H126 7.90 2.36 20.97; H127 9.26 2.91 22.97; H128 6.92 2.13 23.24", "the saddle": "Ge2 9.29 0.10 18.03; Ge3 5.90 2.02 18.47; Ge4 12.58 2.01 18.15; Ge6 9.30 3.92 17.98; Ge13 13.77 -0.11 17.54; Ge14 6.90 0.06 17.41; Ge15 3.59 2.01 17.55; Ge16 10.46 2.00 16.92; Ge17 6.90 3.96 17.38; Ge18 13.77 4.13 17.53; Ge110 9.93 2.04 19.62; Ge112 7.83 2.50 21.47; C113 7.12 4.32 21.75; C114 7.89 5.49 21.14; C115 7.20 6.81 21.48; H116 7.69 7.66 20.99; H117 6.15 6.81 21.17; H118 7.22 6.99 22.56; C119 9.35 5.54 21.58; H120 9.85 6.41 21.14; H121 9.42 5.61 22.66; H122 9.90 4.65 21.27; H123 7.86 5.38 20.04; H124 6.09 4.31 21.38; H125 7.06 4.45 22.84; H126 6.98 2.11 19.92; H127 9.16 2.42 22.27; H128 6.94 1.50 22.24", "the path's end": "Ge2 9.39 0.21 18.13; Ge3 5.77 2.01 18.21; Ge4 12.46 2.01 18.11; Ge6 9.39 3.81 18.09; Ge13 13.71 -0.10 17.54; Ge14 6.96 0.02 17.48; Ge15 3.46 2.01 17.45; Ge16 10.39 2.00 16.77; Ge17 6.96 3.99 17.47; Ge18 13.72 4.12 17.53; Ge110 10.40 2.04 19.69; Ge112 10.15 2.52 22.08; C113 8.86 4.00 22.20; C114 9.31 5.34 21.61; C115 8.11 6.27 21.45; H116 8.41 7.23 21.02; H117 7.35 5.83 20.79; H118 7.63 6.46 22.42; C119 10.39 6.00 22.45; H120 10.71 6.94 22.00; H121 10.02 6.21 23.46; H122 11.28 5.37 22.55; H123 9.73 5.16 20.61; H124 7.96 3.64 21.68; H125 8.59 4.12 23.25; H126 5.76 2.01 19.75; H127 11.51 2.87 22.68; H128 9.60 1.29 22.81"}, "run_times": ["relaxations with the learned potential PET-MAD and D3(BJ) (111 atoms): 57 s on 8 vCPUs (AMD EPYC).", "search for the step's paths with the learned potential PET-MAD and D3(BJ) (128 atoms): 3,256 s on 16 vCPUs (AMD EPYC).", "r²SCAN+rVV10 relaxation in our DFT code, with the learned potential PET-MAD choosing the steps, 4 runs (111 to 128 atoms): 125 to 891 s each on 16 vCPUs (AMD EPYC, Intel Xeon).", "r²SCAN+rVV10 single point in our DFT code, with a search for lower electronic states, 7 runs (111 to 128 atoms): 684 to 1,016 s each on 16 vCPUs (AMD EPYC, Intel Xeon).", "r²SCAN+rVV10 relaxation of a molecule in our DFT code, with the learned potential PET-MAD choosing the steps (17 atoms): 28 s on 8 vCPUs (AMD EPYC).", "r²SCAN+rVV10 single point of a molecule in our DFT code, with a search for lower electronic states (17 atoms): 31 s on 8 vCPUs (AMD EPYC).", "r²SCAN+rVV10 search for saddles and their ends in our DFT code, with the learned potential PET-MAD choosing the steps (128 atoms): 4,988 s on 16 vCPUs (AMD EPYC).", "rev-vdW-DF2 single point of a molecule in our DFT code, with a search for lower electronic states (17 atoms): 20 s on 8 vCPUs (AMD EPYC).", "RPBE single point of a molecule in our DFT code, with a search for lower electronic states (17 atoms): 12 s on 8 vCPUs (AMD EPYC).", "HSE06-D3(BJ) single point of a molecule in our DFT code, with a search for lower electronic states (17 atoms): 27 s on 8 vCPUs (AMD EPYC).", "rev-vdW-DF2 single point in our DFT code, with a search for lower electronic states (111 atoms): 736 s on 16 vCPUs (Intel Xeon).", "RPBE single point in our DFT code, with a search for lower electronic states (111 atoms): 1,176 s on 16 vCPUs (Intel Xeon).", "HSE06-D3(BJ) single point in our DFT code, with a search for lower electronic states (111 atoms): 895 s on 32 vCPUs (Intel Xeon).", "rev-vdW-DF2 single points on 3 structures in our DFT code, with a search for lower electronic states (128 atoms): 1,674 s on 16 vCPUs (Intel Xeon).", "RPBE single points on 3 structures in our DFT code, with a search for lower electronic states (128 atoms): 891 s on 16 vCPUs (AMD EPYC).", "HSE06-D3(BJ) single points on 3 structures in our DFT code, with a search for lower electronic states (128 atoms): 133 s on one H100.", "r²SCAN+rVV10 force constants by finite differences in our DFT code, 4 runs (111 to 128 atoms): 2,584 to 13,957 s each on 16 vCPUs (AMD EPYC, Intel Xeon).", "r²SCAN+rVV10 force constants by finite differences in our DFT code (17 atoms): 189 s on 8 vCPUs (AMD EPYC)."]}